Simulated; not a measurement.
{"formula": "Co2Pt2O7", "space_group": "Fd-3m", "property": "lattice thermal conductivity", "of": {"temperature_K": 600}, "method": {"name": "the phonons' Boltzmann equation with three-phonon, four-phonon and isotope scattering but none by electrons or spins, and wave-like tunnelling between branches, on forces from r²SCAN+U", "program": "The DFT code, phono3py 4.13 and FourPhonon 1.3, with our own scripts for the force constants", "known_error": "In our test on six metals, against the lattice's part in published calculations that have the electrons' scattering, three came within 15% and three were about 2 to 4 times too high, and four carbides and nitrides that we checked for their high values were 4 to 9 times too high."}, "notes": ["The crystal is taken as perfectly ordered, and any mixing of its elements on one kind of site, as in a solid solution, would usually lower the conductivity, and greatly if their masses differ widely.", "The conductivity is a mean over directions, for the perfect lattice as it is at 0 K, whether or not that survives to this temperature.", "The force constants were fitted to the forces in 32 randomly displaced supercells, without the long-range forces of Born charges, which need a gap.", "The forces are those of the ferromagnetic state that was calculated, at 0 K. Heat that the spins carry is left out, and so is their scattering of phonons. That scattering would lower the lattice's part, above all where the spins are disordered.", "The strongest bonds set the cubic forces' share, which says little of a loosely held atom.", "The carriers' medians are weighted by the heat that each mode carries, and that of the free path needn't be the product of the other two. These medians follow whichever modes still carry the heat, so more scattering can raise them.", "Branches are counted from the lowest at each wavevector.", "The phonons' mesh has 343 wavevectors, and a listed mode's share of the heat is that of all its equivalent wavevectors together. The modes nearest Γ also stand for the longer waves that the mesh misses, so their shares, and those of the lowest frequencies, depend on the mesh.", "Tunnelling between branches is in the conductivity, and is left out of the shares of the heat and of the medians.", "An element's sites are numbered in the order in which the structure lists them.", "The heat capacity and the diffusivity too are the vibrations' alone.", "The supercells' electrons are smeared by 0.2 eV, which weakens any anomaly that comes from the Fermi surface.", "Wavevectors q are in the reciprocal axes of the conventional cell.", "The values leave out spin–orbit coupling.", "The remaining notes are on the crystal's structure and ground state.", "r²SCAN+U can choose the wrong magnetic order, or give one to a crystal that really has none."], "caution": "Some of these results are doubtful; see the notes after them.", "values": {"conductivity_W_per_m_K": 3.5, "isotopically_pure_conductivity_W_per_m_K": 3.5, "conductivity_in_100_nm_grains_W_per_m_K": 2.9, "frequency_below_which_heat_is_carried_in_100_nm_grains_cm-1": {"50%": 79, "90%": 309}, "percent_of_heat_by_the_lowest_three_branches_in_100_nm_grains": 68, "lattice_thermal_diffusivity_mm2_per_s": 0.94, "isochoric_heat_capacity_MJ_per_m3_K": 3.66, "heat_carriers": {"median_free_path_nm": 15, "median_speed_km_per_s": 3.2, "median_lifetime_ps": 4.3, "percent_of_heat_capacity_that_carries_half_the_heat": 0.62}, "frequency_below_which_heat_is_carried_cm-1": {"50%": 73, "90%": 255}, "percent_of_heat_by_frequency_cm-1": {"0 to 50": 30, "50 to 100": 41, "100 to 150": 13, "150 to 200": 3, "200 to 250": 2, "250 to 300": 2, "300 to 350": 1, "350 to 400": 1, "400 to 450": 1, "450 to 500": 2, "over 500": 3}, "percent_of_heat_by_branch": {"1": 18, "2": 31, "3": 25, "4": 3, "5": 4, "6": 1, "7 to 66": 18}, "modes_that_carry_the_most_heat": [{"branch": 2, "at": "q = (2/7, 2/7, 0)", "equivalent_wavevectors": 12, "frequency_cm-1": 49, "speed_km_per_s": 3.5, "lifetime_ps": 20, "percent_of_heat": 7.9}, {"branch": 1, "at": "q = (1/7, 1/7, 1/7)", "equivalent_wavevectors": 8, "frequency_cm-1": 29, "speed_km_per_s": 3.4, "lifetime_ps": 22, "percent_of_heat": 7.0}, {"branch": 2, "at": "q = (1/7, 1/7, 1/7)", "equivalent_wavevectors": 8, "frequency_cm-1": 29, "speed_km_per_s": 3.4, "lifetime_ps": 22, "percent_of_heat": 7.0}, {"branch": 3, "at": "q = (3/7, 1/7, 1/7)", "equivalent_wavevectors": 24, "frequency_cm-1": 91, "speed_km_per_s": 4.9, "lifetime_ps": 3.8, "percent_of_heat": 5.3}, {"branch": 3, "at": "q = (2/7, 0, 0)", "equivalent_wavevectors": 6, "frequency_cm-1": 59, "speed_km_per_s": 5.7, "lifetime_ps": 7.6, "percent_of_heat": 4.8}, {"branch": 3, "at": "q = (1/7, 1/7, 1/7)", "equivalent_wavevectors": 8, "frequency_cm-1": 47, "speed_km_per_s": 5.4, "lifetime_ps": 5.3, "percent_of_heat": 4.3}, {"branch": 2, "at": "q = (3/7, 3/7, 1/7)", "equivalent_wavevectors": 24, "frequency_cm-1": 74, "speed_km_per_s": 3.2, "lifetime_ps": 8.1, "percent_of_heat": 4.2}, {"branch": 3, "at": "q = (2/7, 2/7, 0)", "equivalent_wavevectors": 12, "frequency_cm-1": 77, "speed_km_per_s": 5.1, "lifetime_ps": 4.5, "percent_of_heat": 3.6}], "heat_capacity_weighted_anharmonic_linewidth_percent_of_frequency": 6.1, "cubic_forces_at_classical_thermal_displacements_percent_of_harmonic": 17, "four_phonon_percent_of_heat_carrying_phonons_scattering": 12, "tunnelling_percent_of_conductivity": 19}, "structure": {"origin_choice": 2, "cell": {"a": 9.71}, "sites": [["Co", "16c", 0, 0, 0], ["Pt", "16d", 0.5, 0.5, 0.5], ["O", "8a", 0.125, 0.125, 0.125], ["O", "48f", 0.4022, 0.125, 0.125]], "relaxed_in": "r²SCAN+U (U = 2.3 eV on Co)", "starting_structure": "a calculated one from the Alexandria database"}, "ground_state": {"method": "r²SCAN+U", "program": "dft", "energy_above_hull_meV_per_atom": 97, "magnetic_order": "ferromagnetic"}, "notes_on_the_results": {"notes": ["In r²SCAN+U the crystal has no gap, or one of under 0.1 eV. Heat that electrons carry, which is most of a good metal's, is left out, and so is their scattering of phonons. In our test, InAs, InSb and black phosphorus, whose calculated gaps are under 0.1 eV, came within 13% of their measured conductivities. Cu, TiC and θ-TaN came within 15% of the lattice's part in published calculations that have that scattering, but W was 4 times as high. Al was about 2 to 3.5 times as high as published even without it. TiN, HfN, TaC and NbC, which were checked for their high values, were 4 to 9 times as high as published lattice parts.", "The conductivity would be 12% higher without four-phonon scattering, and 1% higher in the relaxation-time approximation.", "Our own correction for the longest sound waves, which phono3py's mesh samples poorly, gives 12% of the conductivity.", "The grains' walls are taken to scatter every phonon. The conductivity in grains includes 0.67 W/(m K) of tunnelling, which was calculated again with the walls' scattering added to the modes' widths.", "Tunnelling isn't calculated again for the mean values without four-phonon scattering and with one isotope of each element, but is held at 0.67 W/(m K).", "By the fitted force constants, the lowest optical mode at Γ is 141 cm⁻¹, with 52% of its kinetic energy on Pt and 41% on Co; and the lowest mode of the waves that double the cell, at X, is 57 cm⁻¹, with 54% of its kinetic energy on Pt, 36% on O (35% on O2) and 11% on Co. A mode can be low because its atoms are heavy, so these shares needn't show which atom is held most loosely.", "At 600 K its phonons are strongly damped. Heat then also shifts their frequencies, which is left out, and can change the value by a third or more.", "A separate calculation of its harmonic spectrum, by frozen waves, found no imaginary mode at its own wavevectors.", "The remaining notes are on the crystal's structure and ground state.", "The Co ions lie on a symmetry axis and, by a rough count from the net moment, may have their d level partly filled, and no run started from a Jahn–Teller distortion that alternates from ion to ion. So r²SCAN+U could have missed a gap that needs such a distortion, or an order of the orbitals or charges.", "The crystal comes out as a metal with its U, which suits insulators: a U favours moments, and an order of charges or orbitals that would open a gap can be missed."]}, "run_times": {"this_property": ["Drawing of randomly displaced supercells: 1 s on 4 vCPUs (Intel Xeon).", "r²SCAN+U single point, 36 runs (spin-polarised): from 73 s (66 atoms, 24 k-points) to 8.5 min (110 atoms, 50 k-points) on 16 vCPUs (AMD EPYC), summing to 98 min.", "phono3py and FourPhonon, phonon Boltzmann transport with three-phonon scattering and randomly sampled four-phonon processes, after a fit of force constants to given forces (22 atoms, 343 three-phonon q-points): 65 s on 16 vCPUs (AMD EPYC).", "Together these used 26 vCPU-hours."]}}